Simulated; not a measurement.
{"formula": "CaMn8O16", "space_group": "Pc", "property": "band gap", "method": {"name": "HSE06, without phonons or spin–orbit coupling", "program": "dft", "known_error": "In our tests on 44 magnetic insulators of 3d metals, HSE06 missed the measured gap, mostly an edge of absorption, by 0.7 eV on average, and was usually too wide."}, "notes": ["HSE06 can hold up moments and open a false gap in a compound that is really a metal, as many with one d electron or a mixed valence are.", "The remaining notes are on the crystal's structure and ground state.", "r²SCAN+U can choose the wrong magnetic order, or give one to a crystal that really has none."], "caution": "The crystal's structure or ground state is in some doubt; see the notes after the results.", "values": {"band_gap_eV": 1.8, "gap_type": null, "least_direct_gap_eV": null, "sizes_of_the_largest_moments_within_atomic_spheres_μB": {"Mn": 3.27}}, "structure": {"cell": {"a": 9.228, "b": 5.823, "c": 13.398, "beta": 131.23}, "sites": [["Ca", "2a", -0.0317, 0.1121, -0.0245], ["Mn", "2a", 0.1022, 0.3758, 0.7675], ["Mn", "2a", 0.0991, 0.1241, 0.2711], ["Mn", "2a", 0.3865, 0.3808, 0.5705], ["Mn", "2a", 0.3963, 0.1183, 0.0779], ["Mn", "2a", 0.4469, 0.1193, 0.785], ["Mn", "2a", 0.4536, 0.3789, 0.2874], ["Mn", "2a", 0.7387, 0.1354, 0.5914], ["Mn", "2a", 0.7394, 0.361, 0.0904], ["O", "2a", 0.1817, 0.3725, 0.3837], ["O", "2a", 0.1799, 0.1062, 0.8979], ["O", "2a", 0.2647, 0.0982, 0.5999], ["O", "2a", 0.2746, 0.3623, 0.0959], ["O", "2a", 0.3287, 0.1295, 0.2973], ["O", "2a", 0.3291, 0.3731, 0.7928], ["O", "2a", 0.5231, 0.347, 0.0666], ["O", "2a", 0.5194, 0.1274, 0.5711], ["O", "2a", 0.5635, 0.3692, 0.7649], ["O", "2a", 0.5727, 0.1239, 0.2707], ["O", "2a", 0.6631, 0.1135, 0.9714], ["O", "2a", 0.6574, 0.3847, 0.4732], ["O", "2a", 0.8505, 0.1131, 0.2182], ["O", "2a", 0.8475, 0.3834, 0.7132], ["O", "2a", 0.9812, 0.3374, 0.1308], ["O", "2a", 0.9898, 0.1218, 0.6418]], "relaxed_in": "r²SCAN+U (U = 1.7 eV on Mn)", "starting_structure": "a calculated one from the Materials Project"}, "ground_state": {"method": "r²SCAN+U", "program": "dft", "energy_above_hull_meV_per_atom": 11, "band_gap_eV": 0.59, "magnetic_order": "antiferromagnetic", "kind_of_order_is_decided_in_this_method": false}, "notes_on_the_results": {"notes": ["Whether the gap is direct is left open, since the calculated cell, of 100 atoms, is nearly 8 copies of a smaller one, whose bands it folds together.", "The remaining notes are on the crystal's structure and ground state.", "The magnetic order is undecided, since the lowest states are too close to rank with confidence."]}, "run_times": {"this_property": ["HSE06 single point with band energies (100 atoms, 4 k-points, bands at 1 k-point, spin-polarised): 3.6 min on 32 vCPUs (Intel Xeon)."]}}